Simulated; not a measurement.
{"what": "The passage of one F atom through monolayer h-BN with a four-atom hole (one N and its three neighbours) whose 6 rim atoms each carry one H.", "series": ["Non-metal atoms through monolayer h-BN with a four-atom hole (one N and its three neighbours) whose 6 rim atoms each carry one H (the atom changes)", "F atoms through openings in monolayer h-BN (the opening changes)"], "method": "Plane-wave PAW DFT in VASP 6.6.1, with Gaussian smearing of 0.01 eV, and a correction of the energy for the cell's dipole. Structures, and every value that names no other method, are from r²SCAN+rVV10 on Γ alone, at its own lattice constant. Structures, paths and vibrations are on quicker settings (450 eV, coarser grids and softer datasets), and the values under energies are single points at 500 eV. At each minimum and top the next lower total moment was tried too. So was the next higher, if the free guest and the empty sheet have that much, if moments were opposed, or if the gap for turning a spin was under 1.2 eV. Where a low-lying state had two or more unpaired electrons on separate atoms, one start with those opposed was tried as well. The values of HSE06+D3(BJ), rev-vdW-DF2, RPBE+D3(0) are single points at those structures, from r²SCAN+rVV10's lowest spin state and any of another total within 0.4 eV, and not their own minima or saddles. D3 is added by the library dftd3, with no three-body term. The periodic cell is neutral, with one guest, and the sheet free-standing, with no substrate or field. Spin is collinear, with no spin–orbit coupling. Energies are static, with no zero-point or thermal terms, except where they say so.", "search": "The learned potential PET-MAD-S 1.6 proposed the structures: it dropped the atom on up to ten spots of each face (or of one, where they're alike) and put it at 16 random places in the sheet, all within 3.1 Å of the defect's middle, and relaxed 1 way through, of which 1 had its minima relaxed in DFT. The minima and tops given here were then relaxed in r²SCAN+rVV10, with every atom free and the cell fixed, by our own optimiser. A hop's images were roughly relaxed across it, each with a spring to its proposed place, and its saddle was then converged with no spring. A saddle's order was tested only in the guest's own vibrations. The atom was also dropped into the widest channel in r²SCAN+rVV10 itself, and straight over the potential's best landing if that lay within the sheet and no other drop had reached it. The potential disfavours an unbonded atom, so DFT also followed the way straight through the widest channel. The potential's ways were then considered only if that had a barrier of over 0.3 eV, and without their hops to or from minima over its top. The path is the lowest over all those hops, which may be joined through copies by symmetry. Hops that looked far lower than the highest weren't climbed. No path was tried on which the atom stays behind in place of one of the sheet's, or carries one away, so a lower route may exist.", "lab_check": "This kind missed its only measured barrier: r²SCAN+rVV10 gives 4.2 eV for H through flat graphene, four times the 1.0 eV that one lab infers for it (Sun et al., arXiv:1912.09220), perhaps of another process. H's binding to graphene is within 3% of a value inferred from its lifetime on graphite, and Si's bond in graphene's vacancy within 4% of its imaged length. Six of seven observed sites or moments are right. The exception is H on h-BN, which is seen on B in a thin film, and here rests unbonded. Nothing is checked for the chalcogenides, or for a barrier at a defect.", "known_errors": "The search can miss a lower path or minimum. Two random cases that were searched again, harder and from another seed, gave the same within 1 meV, which is too few to say how often. The cell's size is still untested for atoms. The other functionals are at the main one's lattice constant, so part of their spread is strain. In graphene and h-BN, RPBE gains about 0.8 eV for each Å by which the sheet's bonds lengthen in all, which can be most of a low barrier, and rev-vdW-DF2 a third of that. ", "definitions": "A minimum counts if the guest has pulled none of the sheet's atoms from its place and lies within 3.9 Å of the defect's axis, or else only where no other was found. A landing is the lowest such one that an atom dropped from that side relaxed into, which can lie within the sheet, or any lower one on the paths at over 0.5 Å from the middle on that side, if the way from there has the same top. A barrier is the path's top over that landing, so it leaves out the energy to get away again afterwards. The binding energy is the free atom's and the empty sheet's, less that of the deepest minimum that counts, which needn't lie on the path. A height is over the sheet's middle plane, as that lies about the atom. ", "doubts": ["Some of these results are doubtful; see the notes after them."], "empty_sheet": {"cell": "B33N35H6", "lattice_constant_A": 2.498, "faces_are_alike": true, "widest_straight_channel_radius_to_the_nuclei_A": 1.78, "buckling_A": 1.87, "cell_moment_muB": 0, "gap_between_the_cells_levels_at_Γ_eV": {"r²SCAN+rVV10": 4.97, "HSE06+D3(BJ)": 5.49}, "about": "It was relaxed from the lowest form that an earlier search, in our DFT code, had found from starts near the plain cut. One whose atoms have hopped to other sites could be lower.", "largest_move_as_the_opening_relaxed_A": 1.53}, "free_atom_moment_muB": {"r²SCAN+rVV10": 1.0, "HSE06+D3(BJ)": 1.0, "rev-vdW-DF2": 1.0, "RPBE+D3(0)": 1.0}, "outcome": "The top lies outside the sheet, so the barrier is that of getting off the landing, and not the opening's own. The atom passes that with no covalent bond, and its highest image there lies at about -1.86 eV from the free atom, in r²SCAN+rVV10 on the quicker settings.", "energies": {"barrier_from_above_eV": {"r²SCAN+rVV10": 0.66, "HSE06+D3(BJ)": 0.62, "rev-vdW-DF2": 0.72, "RPBE+D3(0)": 0.68}, "binding_energy_eV": {"r²SCAN+rVV10": 2.05, "HSE06+D3(BJ)": 1.63, "rev-vdW-DF2": 2.41, "RPBE+D3(0)": 2.11}, "top_over_the_free_atom_eV": {"r²SCAN+rVV10": -1.38, "HSE06+D3(BJ)": -1.01, "rev-vdW-DF2": -1.68, "RPBE+D3(0)": -1.43}, "deepest_minimum_over_half_a_molecule_of_F₂_eV": {"r²SCAN+rVV10": -1.21, "HSE06+D3(BJ)": -0.87, "rev-vdW-DF2": -1.23, "RPBE+D3(0)": -1.14}, "top_over_half_a_molecule_of_F₂_eV": {"r²SCAN+rVV10": -0.54, "HSE06+D3(BJ)": -0.25, "rev-vdW-DF2": -0.51, "RPBE+D3(0)": -0.45}, "deepest_minimum_over_an_adatom_on_the_perfect_sheet_eV": {"r²SCAN+rVV10": -0.42, "HSE06+D3(BJ)": -0.54, "rev-vdW-DF2": -0.33, "RPBE+D3(0)": -0.32}, "top_over_an_adatom_on_the_perfect_sheet_eV": {"r²SCAN+rVV10": 0.24, "HSE06+D3(BJ)": 0.08, "rev-vdW-DF2": 0.4, "RPBE+D3(0)": 0.37}}, "agreement": {"barrier_from_above": "The 4 functionals span 0.100 eV (15% of r²SCAN+rVV10's value), and agree on the sign.", "binding_energy": "The 4 functionals span 0.78 eV (38% of r²SCAN+rVV10's value), and agree on the sign.", "top_over_the_free_atom": "The 4 functionals span 0.67 eV (49% of r²SCAN+rVV10's value), and agree on the sign.", "note": "At the top the sheet's bonds are 0.21 Å shorter in all than at the landing. By a fit across our cases, that alone raises RPBE+D3(0)'s value by about 0.2 eV, as the sheet isn't at its own lattice constant, so the spread here isn't that of the fully relaxed methods."}, "the_guest's_vibrations_per_cm": {"about": "Harmonic, and negative where imaginary. The sheet is held still, so the top's lowest, which is taken as the one along the path, can be real. Those under about 100, or 200 for H, are within the noise.", "at_the_landing_from_above": [240, 270, 584], "at_the_top": [-40, 180, 278]}, "what_zero_point_energy_would_add_to_the_barrier_eV": -0.04, "rates": {"about": "Passages a second of an atom at the upper landing, by harmonic transition-state theory with no tunnelling: the prefactor times exp(−barrier/kT). The prefactor has only the guest's own vibrations and zero-point energy, with the sheet held still and soft or imaginary modes taken as at least 50 cm⁻¹, so it's rough, by a factor of ten or more. It leaves out getting away on the far side, and the atom's leaving, pairing or etching the sheet by easier ways.", "at_25_C": {"log10_of_the_prefactor_per_s": 13.5, "log10_of_the_rate_per_s": {"r²SCAN+rVV10": 2.3, "HSE06+D3(BJ)": 3.0, "rev-vdW-DF2": 1.3, "RPBE+D3(0)": 2.0}, "spread_in_decades": 1.7}, "at_400_C": {"log10_of_the_prefactor_per_s": 13.4, "log10_of_the_rate_per_s": {"r²SCAN+rVV10": 8.4, "HSE06+D3(BJ)": 8.7, "rev-vdW-DF2": 8.0, "RPBE+D3(0)": 8.3}, "spread_in_decades": 0.7}}, "landing_from_above": {"height_A": 1.75, "nearest_neighbours_A": {"B": [1.44]}, "moment_in_the_guest's_paw_sphere_muB": 0.03, "guest_bader_charge_e": -0.85, "largest_move_of_a_sheet_atom_A": 0.62, "cell_moment_muB": {"r²SCAN+rVV10": 1.0, "HSE06+D3(BJ)": 1.0, "rev-vdW-DF2": 1.0, "RPBE+D3(0)": 1.0}, "gap_between_the_cells_levels_at_Γ_eV": {"r²SCAN+rVV10": 0.39, "HSE06+D3(BJ)": 0.92}}, "top_of_the_path": {"height_A": 1.88, "nearest_neighbours_A": {"H": [1.87], "N": [2.12], "B": [2.15]}, "moment_in_the_guest's_paw_sphere_muB": 0.36, "guest_bader_charge_e": -0.56, "largest_move_of_a_sheet_atom_A": 0.19, "cell_moment_muB": {"r²SCAN+rVV10": 1.0, "HSE06+D3(BJ)": 1.0, "rev-vdW-DF2": 1.0, "RPBE+D3(0)": 1.0}, "gap_between_the_cells_levels_at_Γ_eV": {"r²SCAN+rVV10": 0.89, "HSE06+D3(BJ)": 1.82}, "energy_of_deforming_the_sheet_alone_eV": 0.21}, "held_in_the_widest_channel": {"about": "In r²SCAN+rVV10 on the quicker settings, with the atom held at the height at which that is narrowest, and all else roughly relaxed on a spring. It needn't be a minimum or a saddle.", "over_the_free_atom_eV": -1.85}, "path": {"about": "From above to below, in r²SCAN+rVV10 on the quicker settings. Energies count from the landing from above, and the images' include the smearing's entropy. Images are only roughly relaxed, on springs, and can lie a few per cent over a saddle. Of two humps in a hop that mirror each other only one was climbed.", "steps": [{"minimum_eV": 0.0, "height_A": 1.75, "nearest_neighbours_A": {"B": [1.44]}}, {"hop": "climbed", "top_eV": 0.65, "images_height_A": [1.75, 1.67, 1.88, 1.5, 1.23, 0.94, 0.51], "images_eV": [0.0, 0.18, 0.65, 0.69, 0.6, 0.37, 0.19], "images_cell_moment_muB": [1.0, 1.0, 1.0, 1.0, 1.0, 1.0, 1.0]}, {"minimum_eV": 0.19, "height_A": 0.51, "nearest_neighbours_A": {"H": [1.69, 1.76, 1.77]}}, {"hop": "climbed", "top_eV": "at one of its ends", "images_height_A": [0.51, 0.25, -0.0, -0.26, -0.51], "images_eV": [0.19, 0.19, 0.2, 0.19, 0.19], "images_cell_moment_muB": [1.0, 1.0, 1.0, 1.0, 1.0]}, {"minimum_eV": 0.19, "height_A": -0.51, "nearest_neighbours_A": {"H": [1.69, 1.76, 1.77]}}, {"hop": "a copy of another by symmetry", "top_eV": 0.65, "images_height_A": [-0.51, -0.94, -1.23, -1.5, -1.88, -1.67, -1.75], "images_eV": [0.19, 0.37, 0.6, 0.69, 0.65, 0.18, 0.0], "images_cell_moment_muB": [1.0, 1.0, 1.0, 1.0, 1.0, 1.0, 1.0]}, {"minimum_eV": 0.0, "height_A": -1.75, "nearest_neighbours_A": {"B": [1.44]}}], "crosses_this_far_from_the_axis_A": 0.0}, "structures": {"about": "Cartesian positions in Å, from r²SCAN+rVV10, of the guest and then of 24 of the sheet's atoms about its way.", "cell": [[14.99, 0.0, 0.0], [-7.495, 12.982, 0.0], [0.0, 0.0, 14.0]], "empty": ["B -2.49 2.89 -0.25", "N -1.26 2.26 -0.65", "N -2.49 4.33 -0.12", "N 1.31 -2.20 0.04", "N 2.56 -0.04 -0.02", "B 0.00 2.96 -0.66", "N 1.26 2.32 -0.93", "B -1.24 5.06 -0.17", "N 0.00 4.36 -0.33", "B 2.53 -1.46 0.01", "B 3.76 0.72 -0.21", "B 2.51 2.92 -0.55", "B 1.26 5.07 -0.26", "B -3.75 0.71 0.25", "N -2.59 -0.04 0.66", "N -3.71 2.14 0.00", "B -2.56 -1.48 0.67", "N -1.39 -2.25 0.94", "H -0.58 -1.80 1.33", "H -1.76 0.47 0.91", "H -1.29 1.28 -0.89", "H 1.27 1.39 -1.31", "H 1.70 0.47 0.15", "H 0.45 -1.71 -0.14"], "landing_from_above": ["F -1.82 2.58 1.66", "B -2.39 2.84 0.36", "N -1.30 2.31 -0.64", "N -2.47 4.33 0.11", "N 1.31 -2.20 -0.03", "N 2.55 -0.04 -0.11", "B -0.01 2.99 -0.65", "N 1.23 2.35 -0.96", "B -1.24 5.06 -0.04", "N 0.01 4.36 -0.25", "B 2.53 -1.47 -0.08", "B 3.75 0.72 -0.27", "B 2.51 2.93 -0.57", "B 1.26 5.07 -0.22", "B -3.77 0.71 0.40", "N -2.59 -0.05 0.76", "N -3.72 2.13 0.22", "B -2.56 -1.48 0.70", "N -1.37 -2.27 0.92", "H -0.56 -1.81 1.31", "H -1.80 0.47 1.11", "H -1.49 1.48 -1.19", "H 1.23 1.42 -1.36", "H 1.70 0.45 0.10", "H 0.44 -1.71 -0.18"], "top_of_the_path": ["F -1.16 2.22 1.39", "B -2.49 2.89 -0.15", "N -1.27 2.26 -0.72", "N -2.49 4.33 -0.12", "N 1.32 -2.19 0.13", "N 2.56 -0.03 0.09", "B 0.02 2.96 -0.68", "N 1.26 2.30 -0.90", "B -1.25 5.06 -0.21", "N 0.01 4.36 -0.42", "B 2.54 -1.46 0.09", "B 3.76 0.72 -0.14", "B 2.52 2.91 -0.53", "B 1.26 5.07 -0.33", "B -3.75 0.70 0.26", "N -2.59 -0.04 0.66", "N -3.71 2.14 0.05", "B -2.57 -1.47 0.65", "N -1.41 -2.26 0.96", "H -0.62 -1.81 1.40", "H -1.83 0.51 1.05", "H -1.30 1.25 -0.87", "H 1.27 1.34 -1.20", "H 1.72 0.46 0.34", "H 0.45 -1.69 -0.01"]}, "notes_on_the_results": {"doubts": ["Another proposed path gave no reliable top, and could be lower."]}, "run_times": ["r²SCAN+rVV10 relaxations of the perfect sheet's unit in VASP, at eight lattice constants (2 atoms): 412 s on 8 vCPUs (AMD EPYC).", "r²SCAN+rVV10 relaxation in VASP, with any trials of other spin states, 8 runs (74 to 75 atoms): 280 to 5,603 s each on 16 vCPUs (AMD EPYC, Intel Xeon).", "a search for resting places and paths, by the learned potential PET-MAD-S 1.6 (75 atoms): 161 s on 8 vCPUs (AMD EPYC).", "r²SCAN+rVV10 relaxation of one image across its path, in VASP, 86 runs (75 atoms): 346 to 8,647 s each on 16 vCPUs (AMD EPYC, Intel Xeon).", "r²SCAN+rVV10 search for a saddle in VASP, with the guest's vibrations and any trials of other spin states there, 3 runs (75 atoms): 3,761 to 15,196 s each on 16 vCPUs (AMD EPYC, Intel Xeon).", "r²SCAN+rVV10 search for a saddle in VASP, which didn't settle, 3 runs (75 atoms): 2,226 to 3,713 s each on 16 vCPUs (AMD EPYC, Intel Xeon).", "single points in VASP, with any trials of other spin states, by r²SCAN+rVV10, rev-vdW-DF2, RPBE+D3(0), 3 runs (74 to 75 atoms): 448 to 1,142 s each on 16 vCPUs (AMD EPYC, Intel Xeon).", "single points in VASP, with any trials of other spin states, by r²SCAN+rVV10, HSE06+D3(BJ), 3 runs (74 to 75 atoms): 251 to 640 s each on 32 vCPUs (AMD EPYC, Intel Xeon).", "single points in VASP, with any trials of other spin states, by r²SCAN+rVV10 (74 atoms): 279 s on 16 vCPUs (AMD EPYC).", "the guest's vibrations by finite differences, in r²SCAN+rVV10, in VASP (75 atoms): 1,037 s on 16 vCPUs (AMD EPYC).", "single points in VASP, with any trials of other spin states, by r²SCAN+rVV10, rev-vdW-DF2, RPBE+D3(0), 2 runs (1 to 2 atoms): 164 to 590 s each on 8 vCPUs (AMD EPYC).", "single points in VASP, with any trials of other spin states, by r²SCAN+rVV10, HSE06+D3(BJ), 2 runs (1 to 2 atoms): 159 to 284 s each on 8 vCPUs (AMD EPYC).", "single points in VASP, with any trials of other spin states, by r²SCAN+rVV10 (1 atoms): 207 s on 8 vCPUs (AMD EPYC).", "r²SCAN+rVV10 relaxation in VASP, with any trials of other spin states (2 atoms): 161 s on 8 vCPUs (Intel Xeon)."]}